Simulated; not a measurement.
{"formula": "SrNi2AsP", "space_group": "I4mm", "property": "electric field gradients and quadrupole couplings", "method": {"name": "r²SCAN", "program": "our DFT code", "known_error": "In our tests on 74 crystals, 83 quadrupole couplings of various elements lay typically 10% from the measured ones, and within 25% four times in five, though small ones can be far off."}, "notes": ["The gradients are for atoms at rest. Vzz is the tensor's principal value of largest size. A coupling is the size of eQVzz/h, for the isotope's tabulated quadrupole moment Q (Stone, IAEA, INDC(NDS)-0833, 2021).", "The gradient at Ni is less sure than the known error says. In our repeats of gradients over 0.3 × 10²¹ V/m² that passed our other checks, our DFT code's and VASP's sizes differed by over a quarter at 17 of 48 sites of Ni and 12 of 44 of Ir, against 4% of all others."], "caution": "Some of these results are doubtful; see the notes after them.", "structure": {"cell": {"a": 3.969, "c": 11.128}, "sites": [["Sr", "2a", 0, 0, 0], ["Ni", "4b", 0, 0.5, 0.241], ["As", "2a", 0, 0, 0.3531], ["P", "2a", 0, 0, 0.6506]], "relaxed_in": "r²SCAN", "starting_structure": "a calculated one from the Open Quantum Materials Database"}, "values": {"sites": {"Sr": {"Vzz_1e21_V_per_m2": -0.98, "asymmetry": 0.0, "isotope": "87Sr", "quadrupole_coupling_size_MHz": 7.26, "highest_NQR_line_MHz": 1.21}, "Ni": {"Vzz_1e21_V_per_m2": 1.51, "asymmetry": 0.09, "isotope": "61Ni", "quadrupole_coupling_size_MHz": 5.9, "highest_NQR_line_MHz": 2.96}, "As": {"Vzz_1e21_V_per_m2": 5.41, "asymmetry": 0.0, "Vzz_axis": "along c", "isotope": "75As", "quadrupole_coupling_size_MHz": 40.7, "highest_NQR_line_MHz": 20.4}, "P": {"Vzz_1e21_V_per_m2": 2.63, "asymmetry": 0.0}}}, "ground_state": {"method": "r²SCAN", "program": "our DFT code", "energy_above_hull_meV_per_atom": 62, "magnetic_order": "none"}, "notes_on_the_results": {"notes": ["By Löwdin's projections, As's p orbital along the axis of Vzz holds 1.22 electrons, and the two across it 1.31 each on average. These counts move charge from anions to cations, so they compare only between sites with like neighbours, and to about 0.03 electron. In our tests an imbalance of under 0.2 electron followed the gradient poorly.", "At Sr, Ni and P, a coarser mesh of k-points may change the gradient by up to a quarter, or by 0.04 × 10²¹ V/m² where it is small."]}, "run_times": {"this_property": ["Our DFT code, r²SCAN single point with electric field gradients, 2 runs (5 atoms): 27 s (2,048 k-points) and 58 s (4,608 k-points) on 4 vCPUs (AMD EPYC).", "Our DFT code, r²SCAN single point (5 atoms, 972 k-points): 19 s on 4 vCPUs (AMD EPYC).", "Together these used 6.9 vCPU-minutes."]}}